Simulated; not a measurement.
{"material": "amorphous BeO on GaN", "family": "amorphous insulators on GaN and silicon carbide", "design": {"channel": "GaN", "host": "Be", "guest": null, "share": 0.4, "nitrogen": 0}, "what": "one periodic stack of amorphous BeO and GaN(0001), with two interfaces", "formula": "Be80Ga120H18N120O89", "method": "Quenched from the melt with the learned potential PET-MAD, and partly relaxed in r²SCAN with the channel's inner planes held. The barriers use this stack's line-up, HSE06 edges for the channel, and dielectric-dependent PBE0 edges for the vibrating glass. The channel is two mirrored halves, whose backs are capped with hydrogen and face each other across a gap.", "check_against_measurements": {"summary": "Barriers for holes were compared with 18 photoemission values from three groups, mostly of simple oxides on GaN. A change of insulator within one group's values was 0.63 eV off, against 1.03 eV for predicting no change, but among the metal oxides alone it was hardly better than predicting no change. Barriers for electrons failed the same check (1.6 eV off, no better than no change), and oxynitrides, the interface's own dipole and the other properties are unchecked.", "properties": {"barrier for holes": {"bar": "missed, with an error in a change of 0.63 eV, where 0.5 was allowed and predicting no change gives 1.03", "least_change_taken_as_resolved": "0.65 eV"}}, "failed": {"barrier for electrons": "an error in a change of 1.63 eV, against a bar of 0.50 and 1.60 for predicting no change"}}, "known_limit": "Against 12 measured cases on GaN and SiC, ten of this method's conduction edges were within about 0.8 eV, as often high as low. MgO's was about 3 eV too low, and that of an oxide of Al and Ti 1.5 eV too high. So a change in the barrier for electrons between insulators was no better than predicting none.", "caveats": ["By our own rule, a cell is partly crystallised if its cations' strongest Bragg peak is over half a perfect crystal's. Glassy ones have 0.15 to 0.4 of it, and some lie between.", "The hybrid's gaps of these glasses can miss those of real films by about 2 eV either way. Silica's is 9.9 eV against a measured 8.9 (Afanas'ev and Stesmans, 2000), and MgO's barriers on GaN are 2.3 eV for holes and 0.1 for electrons, against a measured 1.2 and 2.8 (Supardan and colleagues, 2019)."], "quench_ps": 13.8, "partly_crystallised": false, "strongest_bragg_peak_of_the_cations": 0.156, "barriers_ev": {"electrons": 2.955, "holes": 2.226}, "r2scan_gap_at_one_k_point_ev": 2.425, "largest_force_left_ev_angstrom": 0.096, "structure_from_learned_potential": {"lattice_angstrom": [[9.567, 5.524, 0.0], [-9.567, 5.524, 0.0], [0.0, 0.0, 44.418]], "sites_fractional": [["Ga", 0.9941, 0.4897, 0.6314], ["Ga", 0.1678, 0.8336, 0.6337], ["Ga", 0.9962, 0.0006, 0.6314], ["Ga", 0.17, 0.3346, 0.6295], ["Ga", 0.3322, 0.6632, 0.6306], ["Ga", 0.3283, 0.1683, 0.6317], ["Ga", 0.5075, 0.5076, 0.6335], ["Ga", 0.6699, 0.8349, 0.6272], ["Ga", 0.4992, 0.9911, 0.632], ["Ga", 0.6586, 0.3204, 0.633], ["Ga", 0.8394, 0.6633, 0.6314], ["Ga", 0.8333, 0.1641, 0.6312], ["N", 0.1611, 0.6633, 0.6187], ["N", 0.3348, 0.0016, 0.6185], ["N", 0.1632, 0.1648, 0.6163], ["N", 0.3392, 0.5004, 0.6167], ["N", 0.497, 0.8279, 0.6157], ["N", 0.4981, 0.3348, 0.6191], ["N", 0.6741, 0.6662, 0.6166], ["N", 0.8356, 0.003, 0.6148], ["N", 0.6645, 0.1599, 0.6171], ["N", 0.8263, 0.49, 0.6178], ["N", 0.0025, 0.8348, 0.6181], ["N", 0.0011, 0.3304, 0.6165], ["Ga", 0.1657, 0.6666, 0.5738], ["Ga", 0.3336, 0.0003, 0.574], ["Ga", 0.166, 0.1661, 0.5728], ["Ga", 0.3349, 0.5004, 0.573], ["Ga", 0.4994, 0.8331, 0.5724], ["Ga", 0.4999, 0.334, 0.5741], ["Ga", 0.6674, 0.6656, 0.573], ["Ga", 0.8345, 0.0013, 0.5721], ["Ga", 0.6664, 0.1656, 0.5734], ["Ga", 0.8319, 0.4983, 0.5736], ["Ga", 0.0006, 0.8339, 0.5737], ["Ga", 0.9999, 0.3327, 0.5728], ["N", 0.0, 0.5, 0.5588], ["N", 0.1667, 0.8333, 0.5588], ["N", 0.0, 0.0, 0.5588], ["N", 0.1667, 0.3333, 0.5588], ["N", 0.3333, 0.6667, 0.5588], ["N", 0.3333, 0.1667, 0.5588], ["N", 0.5, 0.5, 0.5588], ["N", 0.6667, 0.8333, 0.5588], ["N", 0.5, 0.0, 0.5588], ["N", 0.6667, 0.3333, 0.5588], ["N", 0.8333, 0.6667, 0.5588], ["N", 0.8333, 0.1667, 0.5588], ["Ga", 0.0, 0.5, 0.5147], ["Ga", 0.1667, 0.8333, 0.5147], ["Ga", 0.0, 0.0, 0.5147], ["Ga", 0.1667, 0.3333, 0.5147], ["Ga", 0.3333, 0.6667, 0.5147], ["Ga", 0.3333, 0.1667, 0.5147], ["Ga", 0.5, 0.5, 0.5147], ["Ga", 0.6667, 0.8333, 0.5147], ["Ga", 0.5, 0.0, 0.5147], ["Ga", 0.6667, 0.3333, 0.5147], ["Ga", 0.8333, 0.6667, 0.5147], ["Ga", 0.8333, 0.1667, 0.5147], ["N", 0.1667, 0.6667, 0.5003], ["N", 0.3333, 1.0, 0.5003], ["N", 0.1667, 0.1667, 0.5003], ["N", 0.3333, 0.5, 0.5003], ["N", 0.5, 0.8333, 0.5003], ["N", 0.5, 0.3333, 0.5003], ["N", 0.6667, 0.6667, 0.5003], ["N", 0.8333, 1.0, 0.5003], ["N", 0.6667, 0.1667, 0.5003], ["N", 0.8333, 0.5, 0.5003], ["N", 0.0, 0.8333, 0.5003], ["N", 1.0, 0.3333, 0.5003], ["Ga", 0.1667, 0.6667, 0.4563], ["Ga", 0.3333, 1.0, 0.4563], ["Ga", 0.1667, 0.1667, 0.4563], ["Ga", 0.3333, 0.5, 0.4563], ["Ga", 0.5, 0.8333, 0.4563], ["Ga", 0.5, 0.3333, 0.4563], ["Ga", 0.6667, 0.6667, 0.4563], ["Ga", 0.8333, 1.0, 0.4563], ["Ga", 0.6667, 0.1667, 0.4563], ["Ga", 0.8333, 0.5, 0.4563], ["Ga", 0.0, 0.8333, 0.4563], ["Ga", 1.0, 0.3333, 0.4563], ["N", 0.0, 0.5, 0.4418], ["N", 0.1667, 0.8333, 0.4418], ["N", 0.0, 0.0, 0.4418], ["N", 0.1667, 0.3333, 0.4418], ["N", 0.3333, 0.6667, 0.4418], ["N", 0.3333, 0.1667, 0.4418], ["N", 0.5, 0.5, 0.4418], ["N", 0.6667, 0.8333, 0.4418], ["N", 0.5, 0.0, 0.4418], ["N", 0.6667, 0.3333, 0.4418], ["N", 0.8333, 0.6667, 0.4418], ["N", 0.8333, 0.1667, 0.4418], ["Ga", 0.0, 0.5, 0.3978], ["Ga", 0.1667, 0.8333, 0.3978], ["Ga", 0.0, 0.0, 0.3978], ["Ga", 0.1667, 0.3333, 0.3978], ["Ga", 0.3333, 0.6667, 0.3978], ["Ga", 0.3333, 0.1667, 0.3978], ["Ga", 0.5, 0.5, 0.3978], ["Ga", 0.6667, 0.8333, 0.3978], ["Ga", 0.5, 0.0, 0.3978], ["Ga", 0.6667, 0.3333, 0.3978], ["Ga", 0.8333, 0.6667, 0.3978], ["Ga", 0.8333, 0.1667, 0.3978], ["N", 0.1667, 0.6667, 0.3834], ["N", 0.3333, 1.0, 0.3834], ["N", 0.1667, 0.1667, 0.3834], ["N", 0.3333, 0.5, 0.3834], ["N", 0.5, 0.8333, 0.3834], ["N", 0.5, 0.3333, 0.3834], ["N", 0.6667, 0.6667, 0.3834], ["N", 0.8333, 1.0, 0.3834], ["N", 0.6667, 0.1667, 0.3834], ["N", 0.8333, 0.5, 0.3834], ["N", 0.0, 0.8333, 0.3834], ["N", 1.0, 0.3333, 0.3834], ["H", 0.3333, 1.0, 0.3604], ["H", 0.1667, 0.1667, 0.3604], ["H", 0.3333, 0.5, 0.3604], ["H", 0.5, 0.8333, 0.3604], ["H", 0.6667, 0.6667, 0.3604], ["H", 0.6667, 0.1667, 0.3604], ["H", 0.8333, 0.5, 0.3604], ["H", 0.0, 0.8333, 0.3604], ["H", 1.0, 0.3333, 0.3604], ["Ga", 0.0039, 0.5035, 0.0035], ["Ga", 0.1697, 0.8383, 0.0022], ["Ga", 0.0002, 0.9967, 0.0008], ["Ga", 0.1661, 0.3361, 0.9998], ["Ga", 0.3315, 0.6681, 0.0012], ["Ga", 0.3386, 0.1668, 0.9978], ["Ga", 0.4966, 0.4968, 0.9998], ["Ga", 0.6603, 0.8294, 0.9987], ["Ga", 0.4993, 0.9993, 0.9982], ["Ga", 0.6741, 0.3327, 0.999], ["Ga", 0.8424, 0.6703, 0.0003], ["Ga", 0.8414, 0.1599, 0.9972], ["N", 0.1696, 0.6715, 0.0163], ["N", 0.3381, 0.0036, 0.0154], ["N", 0.1704, 0.169, 0.0124], ["N", 0.3331, 0.5015, 0.0148], ["N", 0.4991, 0.8345, 0.0142], ["N", 0.5051, 0.3337, 0.0134], ["N", 0.6683, 0.6648, 0.0121], ["N", 0.8296, 0.9925, 0.0139], ["N", 0.6732, 0.1632, 0.0123], ["N", 0.833, 0.4992, 0.0147], ["N", 0.0027, 0.8347, 0.0168], ["N", 0.9986, 0.3312, 0.0145], ["Ga", 0.1677, 0.668, 0.0595], ["Ga", 0.3346, 0.001, 0.0585], ["Ga", 0.1679, 0.1669, 0.0576], ["Ga", 0.3332, 0.5002, 0.0586], ["Ga", 0.5002, 0.8343, 0.0582], ["Ga", 0.5007, 0.3329, 0.0577], ["Ga", 0.667, 0.6667, 0.0575], ["Ga", 0.8325, 0.9992, 0.058], ["Ga", 0.6678, 0.1657, 0.0572], ["Ga", 0.8324, 0.4996, 0.0586], ["Ga", 0.0005, 0.8335, 0.0594], ["Ga", 0.9993, 0.332, 0.0584], ["N", 0.0, 0.5, 0.0729], ["N", 0.1667, 0.8333, 0.0729], ["N", 0.0, 0.0, 0.0729], ["N", 0.1667, 0.3333, 0.0729], ["N", 0.3333, 0.6667, 0.0729], ["N", 0.3333, 0.1667, 0.0729], ["N", 0.5, 0.5, 0.0729], ["N", 0.6667, 0.8333, 0.0729], ["N", 0.5, 0.0, 0.0729], ["N", 0.6667, 0.3333, 0.0729], ["N", 0.8333, 0.6667, 0.0729], ["N", 0.8333, 0.1667, 0.0729], ["Ga", 0.0, 0.5, 0.1169], ["Ga", 0.1667, 0.8333, 0.1169], ["Ga", 0.0, 0.0, 0.1169], ["Ga", 0.1667, 0.3333, 0.1169], ["Ga", 0.3333, 0.6667, 0.1169], ["Ga", 0.3333, 0.1667, 0.1169], ["Ga", 0.5, 0.5, 0.1169], ["Ga", 0.6667, 0.8333, 0.1169], ["Ga", 0.5, 0.0, 0.1169], ["Ga", 0.6667, 0.3333, 0.1169], ["Ga", 0.8333, 0.6667, 0.1169], ["Ga", 0.8333, 0.1667, 0.1169], ["N", 0.1667, 0.6667, 0.1314], ["N", 0.3333, 1.0, 0.1314], ["N", 0.1667, 0.1667, 0.1314], ["N", 0.3333, 0.5, 0.1314], ["N", 0.5, 0.8333, 0.1314], ["N", 0.5, 0.3333, 0.1314], ["N", 0.6667, 0.6667, 0.1314], ["N", 0.8333, 1.0, 0.1314], ["N", 0.6667, 0.1667, 0.1314], ["N", 0.8333, 0.5, 0.1314], ["N", 0.0, 0.8333, 0.1314], ["N", 1.0, 0.3333, 0.1314], ["Ga", 0.1667, 0.6667, 0.1754], ["Ga", 0.3333, 1.0, 0.1754], ["Ga", 0.1667, 0.1667, 0.1754], ["Ga", 0.3333, 0.5, 0.1754], ["Ga", 0.5, 0.8333, 0.1754], ["Ga", 0.5, 0.3333, 0.1754], ["Ga", 0.6667, 0.6667, 0.1754], ["Ga", 0.8333, 1.0, 0.1754], ["Ga", 0.6667, 0.1667, 0.1754], ["Ga", 0.8333, 0.5, 0.1754], ["Ga", 0.0, 0.8333, 0.1754], ["Ga", 1.0, 0.3333, 0.1754], ["N", 0.0, 0.5, 0.1898], ["N", 0.1667, 0.8333, 0.1898], ["N", 0.0, 0.0, 0.1898], ["N", 0.1667, 0.3333, 0.1898], ["N", 0.3333, 0.6667, 0.1898], ["N", 0.3333, 0.1667, 0.1898], ["N", 0.5, 0.5, 0.1898], ["N", 0.6667, 0.8333, 0.1898], ["N", 0.5, 0.0, 0.1898], ["N", 0.6667, 0.3333, 0.1898], ["N", 0.8333, 0.6667, 0.1898], ["N", 0.8333, 0.1667, 0.1898], ["Ga", 0.0, 0.5, 0.2339], ["Ga", 0.1667, 0.8333, 0.2339], ["Ga", 0.0, 0.0, 0.2339], ["Ga", 0.1667, 0.3333, 0.2339], ["Ga", 0.3333, 0.6667, 0.2339], ["Ga", 0.3333, 0.1667, 0.2339], ["Ga", 0.5, 0.5, 0.2339], ["Ga", 0.6667, 0.8333, 0.2339], ["Ga", 0.5, 0.0, 0.2339], ["Ga", 0.6667, 0.3333, 0.2339], ["Ga", 0.8333, 0.6667, 0.2339], ["Ga", 0.8333, 0.1667, 0.2339], ["N", 0.1667, 0.6667, 0.2483], ["N", 0.3333, 1.0, 0.2483], ["N", 0.1667, 0.1667, 0.2483], ["N", 0.3333, 0.5, 0.2483], ["N", 0.5, 0.8333, 0.2483], ["N", 0.5, 0.3333, 0.2483], ["N", 0.6667, 0.6667, 0.2483], ["N", 0.8333, 1.0, 0.2483], ["N", 0.6667, 0.1667, 0.2483], ["N", 0.8333, 0.5, 0.2483], ["N", 0.0, 0.8333, 0.2483], ["N", 1.0, 0.3333, 0.2483], ["H", 0.3333, 1.0, 0.2713], ["H", 0.1667, 0.1667, 0.2713], ["H", 0.3333, 0.5, 0.2713], ["H", 0.5, 0.8333, 0.2713], ["H", 0.6667, 0.6667, 0.2713], ["H", 0.6667, 0.1667, 0.2713], ["H", 0.8333, 0.5, 0.2713], ["H", 0.0, 0.8333, 0.2713], ["H", 1.0, 0.3333, 0.2713], ["O", 0.1375, 0.7909, 0.7452], ["O", 0.3937, 0.4391, 0.8228], ["Be", 0.1558, 0.2172, 0.8884], ["Be", 0.1537, 0.8012, 0.8999], ["O", 0.8926, 0.6554, 0.6722], ["O", 0.1865, 0.866, 0.675], ["O", 0.1615, 0.369, 0.9583], ["O", 0.9314, 0.5508, 0.7226], ["O", 0.4265, 0.6041, 0.7631], ["O", 0.2027, 0.8882, 0.8111], ["Be", 0.6698, 0.1463, 0.8789], ["O", 0.9131, 0.2049, 0.8247], ["Be", 0.8768, 0.482, 0.7859], ["Be", 0.8432, 0.1119, 0.7956], ["Be", 0.9358, 0.1459, 0.8542], ["O", 0.5188, 0.987, 0.88], ["Be", 0.9423, 0.42, 0.7421], ["Be", 0.8902, 0.7553, 0.6962], ["O", 0.716, 0.1441, 0.7876], ["O", 0.6143, 0.2568, 0.6724], ["O", 0.9113, 0.9827, 0.8623], ["O", 0.7524, 0.9444, 0.8115], ["Be", 0.4147, 0.5802, 0.8364], ["Be", 0.9476, 0.5951, 0.9447], ["O", 0.3187, 0.4376, 0.9088], ["O", 0.9828, 0.8792, 0.7191], ["O", 0.9732, 0.6708, 0.8473], ["O", 0.3731, 0.1565, 0.9571], ["Be", 0.6538, 0.7148, 0.8685], ["Be", 0.9835, 0.5081, 0.9031], ["Be", 0.3164, 0.4564, 0.7526], ["Be", 0.999, 0.2031, 0.7385], ["Be", 0.2383, 0.1895, 0.7526], ["O", 0.513, 0.5794, 0.8658], ["O", 0.6842, 0.6427, 0.9293], ["O", 0.5909, 0.8829, 0.7653], ["Be", 0.3633, 0.9723, 0.8797], ["Be", 0.0224, 0.8433, 0.9501], ["O", 0.1766, 0.8701, 0.9609], ["O", 0.2793, 0.5622, 0.8619], ["O", 0.4976, 0.9477, 0.8174], ["O", 0.3301, 0.7938, 0.7189], ["Be", 0.8122, 0.9992, 0.6826], ["Be", 0.5237, 0.1742, 0.9515], ["Be", 0.2248, 0.8399, 0.7096], ["O", 0.4939, 0.9606, 0.6737], ["O", 0.7918, 0.8103, 0.7657], ["Be", 0.1643, 0.005, 0.8022], ["O", 0.029, 0.5363, 0.9631], ["Be", 0.305, 0.429, 0.9434], ["O", 0.2331, 0.8019, 0.8673], ["O", 0.9355, 0.3534, 0.9209], ["O", 0.8102, 0.1319, 0.8813], ["O", 0.3909, 0.213, 0.7542], ["O", 0.018, 0.9898, 0.8113], ["Be", 0.3046, 0.8245, 0.7521], ["Be", 0.161, 0.6212, 0.7919], ["O", 0.3324, 0.6522, 0.6717], ["O", 0.194, 0.3542, 0.671], ["Be", 0.3213, 0.9904, 0.9466], ["Be", 0.1268, 0.4319, 0.8653], ["O", 0.4483, 0.4726, 0.9591], ["Be", 0.8527, 0.6935, 0.8474], ["Be", 0.5276, 0.8559, 0.8862], ["Be", 0.1264, 0.9265, 0.7403], ["O", 0.9111, 0.1547, 0.9579], ["Be", 0.6791, 0.2523, 0.7763], ["Be", 0.4402, 0.7175, 0.7846], ["O", 0.5274, 0.3889, 0.9089], ["O", 0.9655, 0.3121, 0.7238], ["O", 0.1096, 0.656, 0.9164], ["O", 0.7908, 0.3717, 0.7581], ["Be", 0.0057, 0.3064, 0.946], ["O", 0.8378, 0.1565, 0.6732], ["Be", 0.602, 0.296, 0.7061], ["Be", 0.2762, 0.5028, 0.6865], ["O", 0.9438, 0.1217, 0.7685], ["Be", 0.8737, 0.9141, 0.8272], ["Be", 0.5956, 0.8688, 0.8286], ["O", 0.9951, 0.4512, 0.8703], ["O", 0.4792, 0.0131, 0.9564], ["O", 0.3933, 0.0796, 0.8539], ["Be", 0.7971, 0.2438, 0.8223], ["Be", 0.171, 0.6374, 0.9467], ["Be", 0.1987, 0.2341, 0.6881], ["Be", 0.7643, 0.3473, 0.9259], ["O", 0.0349, 0.533, 0.7709], ["O", 0.8457, 0.5205, 0.9157], ["O", 0.7995, 0.739, 0.8211], ["Be", 0.9701, 0.5273, 0.8406], ["O", 0.3201, 0.682, 0.959], ["Be", 0.6391, 0.8889, 0.7315], ["O", 0.2794, 0.9719, 0.9098], ["Be", 0.2351, 0.672, 0.8538], ["Be", 0.0114, 0.0392, 0.7798], ["O", 0.7402, 0.7084, 0.7083], ["O", 0.3039, 0.1788, 0.8114], ["Be", 0.7839, 0.6224, 0.9083], ["Be", 0.8171, 0.7146, 0.7871], ["O", 0.9553, 0.4424, 0.6723], ["Be", 0.0116, 0.0217, 0.7052], ["Be", 0.8219, 0.84, 0.7317], ["Be", 0.656, 0.3248, 0.829], ["O", 0.6437, 0.8536, 0.866], ["Be", 0.4218, 0.7998, 0.6916], ["O", 0.3053, 0.7411, 0.7818], ["O", 0.9832, 0.956, 0.9607], ["Be", 0.5152, 0.0566, 0.8426], ["Be", 0.9311, 0.2845, 0.8896], ["Be", 0.623, 0.728, 0.6875], ["O", 0.4532, 0.7288, 0.9071], ["O", 0.5518, 0.1517, 0.7208], ["O", 0.1366, 0.0322, 0.7652], ["Be", 0.4116, 0.0916, 0.7404], ["Be", 0.2993, 0.3184, 0.8023], ["O", 0.2937, 0.2402, 0.8729], ["Be", 0.0087, 0.6483, 0.7517], ["Be", 0.3847, 0.3509, 0.8969], ["Be", 0.926, 0.301, 0.6896], ["O", 0.8577, 0.6117, 0.7713], ["Be", 0.5987, 0.3393, 0.886], ["O", 0.415, 0.986, 0.7675], ["O", 0.0672, 0.2761, 0.8741], ["O", 0.9087, 0.6921, 0.961], ["O", 0.5969, 0.3895, 0.8526], ["O", 0.115, 0.1704, 0.719], ["Be", 0.3434, 0.8963, 0.7991], ["O", 0.84, 0.415, 0.8187], ["Be", 0.1292, 0.7744, 0.8363], ["Be", 0.5603, 0.1055, 0.6885], ["O", 0.2768, 0.1589, 0.6729], ["Be", 0.3324, 0.1697, 0.8466], ["O", 0.3082, 0.4938, 0.719], ["O", 0.9683, 0.0115, 0.6723], ["Be", 0.9094, 0.8763, 0.8912], ["O", 0.4884, 0.7161, 0.8179], ["Be", 0.4308, 0.2168, 0.7872], ["Be", 0.556, 0.4979, 0.9339], ["O", 0.6954, 0.8582, 0.6671], ["O", 0.6114, 0.8085, 0.9574], ["Be", 0.3891, 0.5799, 0.8899], ["O", 0.0279, 0.8519, 0.9083], ["O", 0.7927, 0.7123, 0.8784], ["O", 0.6668, 0.2595, 0.8995], ["O", 0.2437, 0.3205, 0.7705], ["Be", 0.5648, 0.0009, 0.783], ["Be", 0.7876, 0.9775, 0.8831], ["O", 0.0995, 0.1133, 0.9146], ["O", 0.5808, 0.2777, 0.797], ["Be", 0.4628, 0.7513, 0.9419], ["O", 0.6544, 0.4431, 0.7181], ["O", 0.1356, 0.6166, 0.8258], ["Be", 0.6408, 0.5502, 0.6999], ["Be", 0.9548, 0.0472, 0.9379], ["Be", 0.2507, 0.0201, 0.6863], ["Be", 0.417, 0.6422, 0.7302], ["Be", 0.7098, 0.792, 0.9348], ["Be", 0.7792, 0.4935, 0.7413], ["O", 0.8204, 0.92, 0.9148], ["O", 0.7945, 0.9647, 0.719], ["O", 0.2705, 0.0033, 0.7194], ["O", 0.6723, 0.3072, 0.957], ["Be", 0.927, 0.5491, 0.6882], ["O", 0.666, 0.1935, 0.8439], ["Be", 0.1539, 0.008, 0.911], ["O", 0.5336, 0.7639, 0.7111], ["Be", 0.5053, 0.4544, 0.8459], ["Be", 0.7096, 0.8691, 0.7811], ["O", 0.5504, 0.56, 0.6742]]}, "structure_after_r2scan": {"lattice_angstrom": [[9.567, 5.524, 0.0], [-9.567, 5.524, 0.0], [0.0, 0.0, 44.418]], "sites_fractional": [["Ga", 0.9946, 0.491, 0.6318], ["Ga", 0.1679, 0.8346, 0.634], ["Ga", 0.9961, 0.0015, 0.6318], ["Ga", 0.1708, 0.336, 0.6299], ["Ga", 0.3326, 0.6645, 0.631], ["Ga", 0.3285, 0.1695, 0.6321], ["Ga", 0.5083, 0.5091, 0.6338], ["Ga", 0.6701, 0.8358, 0.6276], ["Ga", 0.4996, 0.9924, 0.6324], ["Ga", 0.659, 0.3213, 0.6333], ["Ga", 0.8401, 0.664, 0.6316], ["Ga", 0.8339, 0.1653, 0.6315], ["N", 0.1617, 0.6645, 0.6188], ["N", 0.3352, 0.0027, 0.6188], ["N", 0.1634, 0.1659, 0.6166], ["N", 0.3399, 0.502, 0.6169], ["N", 0.4974, 0.8292, 0.616], ["N", 0.4985, 0.3358, 0.6193], ["N", 0.675, 0.6676, 0.6169], ["N", 0.8357, 0.0039, 0.6151], ["N", 0.665, 0.1608, 0.6174], ["N", 0.8269, 0.4908, 0.618], ["N", 0.0027, 0.8359, 0.6183], ["N", 0.0017, 0.3316, 0.6168], ["Ga", 0.1657, 0.6667, 0.574], ["Ga", 0.3337, 0.0004, 0.5742], ["Ga", 0.1659, 0.1662, 0.5731], ["Ga", 0.335, 0.5005, 0.5733], ["Ga", 0.4993, 0.8332, 0.5727], ["Ga", 0.4999, 0.3341, 0.5744], ["Ga", 0.6676, 0.6658, 0.5732], ["Ga", 0.8346, 0.0015, 0.5723], ["Ga", 0.6664, 0.1657, 0.5736], ["Ga", 0.8319, 0.4983, 0.5737], ["Ga", 0.0006, 0.834, 0.5739], ["Ga", 0.9999, 0.3327, 0.5731], ["N", 0.0, 0.5, 0.5588], ["N", 0.1667, 0.8333, 0.5588], ["N", 0.0, 0.0, 0.5588], ["N", 0.1667, 0.3333, 0.5588], ["N", 0.3333, 0.6667, 0.5588], ["N", 0.3333, 0.1667, 0.5588], ["N", 0.5, 0.5, 0.5588], ["N", 0.6667, 0.8333, 0.5588], ["N", 0.5, 0.0, 0.5588], ["N", 0.6667, 0.3333, 0.5588], ["N", 0.8333, 0.6667, 0.5588], ["N", 0.8333, 0.1667, 0.5588], ["Ga", 0.0, 0.5, 0.5147], ["Ga", 0.1667, 0.8333, 0.5147], ["Ga", 0.0, 0.0, 0.5147], ["Ga", 0.1667, 0.3333, 0.5147], ["Ga", 0.3333, 0.6667, 0.5147], ["Ga", 0.3333, 0.1667, 0.5147], ["Ga", 0.5, 0.5, 0.5147], ["Ga", 0.6667, 0.8333, 0.5147], ["Ga", 0.5, 0.0, 0.5147], ["Ga", 0.6667, 0.3333, 0.5147], ["Ga", 0.8333, 0.6667, 0.5147], ["Ga", 0.8333, 0.1667, 0.5147], ["N", 0.1667, 0.6667, 0.5003], ["N", 0.3333, 1.0, 0.5003], ["N", 0.1667, 0.1667, 0.5003], ["N", 0.3333, 0.5, 0.5003], ["N", 0.5, 0.8333, 0.5003], ["N", 0.5, 0.3333, 0.5003], ["N", 0.6667, 0.6667, 0.5003], ["N", 0.8333, 1.0, 0.5003], ["N", 0.6667, 0.1667, 0.5003], ["N", 0.8333, 0.5, 0.5003], ["N", 0.0, 0.8333, 0.5003], ["N", 1.0, 0.3333, 0.5003], ["Ga", 0.1667, 0.6667, 0.4563], ["Ga", 0.3333, 1.0, 0.4563], ["Ga", 0.1667, 0.1667, 0.4563], ["Ga", 0.3333, 0.5, 0.4563], ["Ga", 0.5, 0.8333, 0.4563], ["Ga", 0.5, 0.3333, 0.4563], ["Ga", 0.6667, 0.6667, 0.4563], ["Ga", 0.8333, 1.0, 0.4563], ["Ga", 0.6667, 0.1667, 0.4563], ["Ga", 0.8333, 0.5, 0.4563], ["Ga", 0.0, 0.8333, 0.4563], ["Ga", 1.0, 0.3333, 0.4563], ["N", 0.0, 0.5, 0.4418], ["N", 0.1667, 0.8333, 0.4418], ["N", 0.0, 0.0, 0.4418], ["N", 0.1667, 0.3333, 0.4418], ["N", 0.3333, 0.6667, 0.4418], ["N", 0.3333, 0.1667, 0.4418], ["N", 0.5, 0.5, 0.4418], ["N", 0.6667, 0.8333, 0.4418], ["N", 0.5, 0.0, 0.4418], ["N", 0.6667, 0.3333, 0.4418], ["N", 0.8333, 0.6667, 0.4418], ["N", 0.8333, 0.1667, 0.4418], ["Ga", 0.0, 0.5, 0.3978], ["Ga", 0.1667, 0.8333, 0.3978], ["Ga", 0.0, 0.0, 0.3978], ["Ga", 0.1667, 0.3333, 0.3978], ["Ga", 0.3333, 0.6667, 0.3978], ["Ga", 0.3333, 0.1667, 0.3978], ["Ga", 0.5, 0.5, 0.3978], ["Ga", 0.6667, 0.8333, 0.3978], ["Ga", 0.5, 0.0, 0.3978], ["Ga", 0.6667, 0.3333, 0.3978], ["Ga", 0.8333, 0.6667, 0.3978], ["Ga", 0.8333, 0.1667, 0.3978], ["N", 0.1667, 0.6667, 0.3834], ["N", 0.3333, 1.0, 0.3834], ["N", 0.1667, 0.1667, 0.3834], ["N", 0.3333, 0.5, 0.3834], ["N", 0.5, 0.8333, 0.3834], ["N", 0.5, 0.3333, 0.3834], ["N", 0.6667, 0.6667, 0.3834], ["N", 0.8333, 1.0, 0.3834], ["N", 0.6667, 0.1667, 0.3834], ["N", 0.8333, 0.5, 0.3834], ["N", 0.0, 0.8333, 0.3834], ["N", 1.0, 0.3333, 0.3834], ["H", 0.3333, 1.0, 0.3604], ["H", 0.1667, 0.1667, 0.3604], ["H", 0.3333, 0.5, 0.3604], ["H", 0.5, 0.8333, 0.3604], ["H", 0.6667, 0.6667, 0.3604], ["H", 0.6667, 0.1667, 0.3604], ["H", 0.8333, 0.5, 0.3604], ["H", 0.0, 0.8333, 0.3604], ["H", 1.0, 0.3333, 0.3604], ["Ga", 0.0023, 0.5042, 0.0037], ["Ga", 0.1685, 0.8396, 0.0023], ["Ga", 0.998, 0.9971, 0.001], ["Ga", 0.1645, 0.3365, 0.9999], ["Ga", 0.3295, 0.6683, 0.0013], ["Ga", 0.3369, 0.1675, 0.9981], ["Ga", 0.4946, 0.4974, 0.9999], ["Ga", 0.6584, 0.8299, 0.9989], ["Ga", 0.4978, 0.9997, 0.9984], ["Ga", 0.6723, 0.3331, 0.9994], ["Ga", 0.841, 0.6713, 0.0005], ["Ga", 0.8394, 0.1603, 0.9974], ["N", 0.1682, 0.6723, 0.0163], ["N", 0.337, 0.0045, 0.0155], ["N", 0.1684, 0.1692, 0.0125], ["N", 0.3313, 0.502, 0.0149], ["N", 0.4972, 0.8346, 0.0143], ["N", 0.5034, 0.3345, 0.0135], ["N", 0.6666, 0.6653, 0.0123], ["N", 0.8281, 0.9932, 0.0141], ["N", 0.6716, 0.1637, 0.0125], ["N", 0.8319, 0.5002, 0.0148], ["N", 0.0016, 0.8355, 0.0168], ["N", 0.997, 0.3318, 0.0146], ["Ga", 0.1677, 0.6682, 0.0595], ["Ga", 0.3345, 0.001, 0.0586], ["Ga", 0.1679, 0.167, 0.0576], ["Ga", 0.333, 0.5003, 0.0586], ["Ga", 0.4999, 0.8344, 0.0582], ["Ga", 0.5005, 0.3329, 0.0577], ["Ga", 0.667, 0.6667, 0.0576], ["Ga", 0.8323, 0.9992, 0.058], ["Ga", 0.6676, 0.1656, 0.0573], ["Ga", 0.8323, 0.4997, 0.0587], ["Ga", 0.0004, 0.8336, 0.0595], ["Ga", 0.9992, 0.332, 0.0585], ["N", 0.0, 0.5, 0.0729], ["N", 0.1667, 0.8333, 0.0729], ["N", 0.0, 0.0, 0.0729], ["N", 0.1667, 0.3333, 0.0729], ["N", 0.3333, 0.6667, 0.0729], ["N", 0.3333, 0.1667, 0.0729], ["N", 0.5, 0.5, 0.0729], ["N", 0.6667, 0.8333, 0.0729], ["N", 0.5, 0.0, 0.0729], ["N", 0.6667, 0.3333, 0.0729], ["N", 0.8333, 0.6667, 0.0729], ["N", 0.8333, 0.1667, 0.0729], ["Ga", 0.0, 0.5, 0.1169], ["Ga", 0.1667, 0.8333, 0.1169], ["Ga", 0.0, 0.0, 0.1169], ["Ga", 0.1667, 0.3333, 0.1169], ["Ga", 0.3333, 0.6667, 0.1169], ["Ga", 0.3333, 0.1667, 0.1169], ["Ga", 0.5, 0.5, 0.1169], ["Ga", 0.6667, 0.8333, 0.1169], ["Ga", 0.5, 0.0, 0.1169], ["Ga", 0.6667, 0.3333, 0.1169], ["Ga", 0.8333, 0.6667, 0.1169], ["Ga", 0.8333, 0.1667, 0.1169], ["N", 0.1667, 0.6667, 0.1314], ["N", 0.3333, 1.0, 0.1314], ["N", 0.1667, 0.1667, 0.1314], ["N", 0.3333, 0.5, 0.1314], ["N", 0.5, 0.8333, 0.1314], ["N", 0.5, 0.3333, 0.1314], ["N", 0.6667, 0.6667, 0.1314], ["N", 0.8333, 1.0, 0.1314], ["N", 0.6667, 0.1667, 0.1314], ["N", 0.8333, 0.5, 0.1314], ["N", 0.0, 0.8333, 0.1314], ["N", 1.0, 0.3333, 0.1314], ["Ga", 0.1667, 0.6667, 0.1754], ["Ga", 0.3333, 1.0, 0.1754], ["Ga", 0.1667, 0.1667, 0.1754], ["Ga", 0.3333, 0.5, 0.1754], ["Ga", 0.5, 0.8333, 0.1754], ["Ga", 0.5, 0.3333, 0.1754], ["Ga", 0.6667, 0.6667, 0.1754], ["Ga", 0.8333, 1.0, 0.1754], ["Ga", 0.6667, 0.1667, 0.1754], ["Ga", 0.8333, 0.5, 0.1754], ["Ga", 0.0, 0.8333, 0.1754], ["Ga", 1.0, 0.3333, 0.1754], ["N", 0.0, 0.5, 0.1898], ["N", 0.1667, 0.8333, 0.1898], ["N", 0.0, 0.0, 0.1898], ["N", 0.1667, 0.3333, 0.1898], ["N", 0.3333, 0.6667, 0.1898], ["N", 0.3333, 0.1667, 0.1898], ["N", 0.5, 0.5, 0.1898], ["N", 0.6667, 0.8333, 0.1898], ["N", 0.5, 0.0, 0.1898], ["N", 0.6667, 0.3333, 0.1898], ["N", 0.8333, 0.6667, 0.1898], ["N", 0.8333, 0.1667, 0.1898], ["Ga", 0.0, 0.5, 0.2339], ["Ga", 0.1667, 0.8333, 0.2339], ["Ga", 0.0, 0.0, 0.2339], ["Ga", 0.1667, 0.3333, 0.2339], ["Ga", 0.3333, 0.6667, 0.2339], ["Ga", 0.3333, 0.1667, 0.2339], ["Ga", 0.5, 0.5, 0.2339], ["Ga", 0.6667, 0.8333, 0.2339], ["Ga", 0.5, 0.0, 0.2339], ["Ga", 0.6667, 0.3333, 0.2339], ["Ga", 0.8333, 0.6667, 0.2339], ["Ga", 0.8333, 0.1667, 0.2339], ["N", 0.1667, 0.6667, 0.2483], ["N", 0.3333, 1.0, 0.2483], ["N", 0.1667, 0.1667, 0.2483], ["N", 0.3333, 0.5, 0.2483], ["N", 0.5, 0.8333, 0.2483], ["N", 0.5, 0.3333, 0.2483], ["N", 0.6667, 0.6667, 0.2483], ["N", 0.8333, 1.0, 0.2483], ["N", 0.6667, 0.1667, 0.2483], ["N", 0.8333, 0.5, 0.2483], ["N", 0.0, 0.8333, 0.2483], ["N", 1.0, 0.3333, 0.2483], ["H", 0.3333, 1.0, 0.2713], ["H", 0.1667, 0.1667, 0.2713], ["H", 0.3333, 0.5, 0.2713], ["H", 0.5, 0.8333, 0.2713], ["H", 0.6667, 0.6667, 0.2713], ["H", 0.6667, 0.1667, 0.2713], ["H", 0.8333, 0.5, 0.2713], ["H", 0.0, 0.8333, 0.2713], ["H", 1.0, 0.3333, 0.2713], ["O", 0.1368, 0.7936, 0.7457], ["O", 0.3911, 0.4419, 0.8233], ["Be", 0.1515, 0.2175, 0.8886], ["Be", 0.1507, 0.8032, 0.9003], ["O", 0.8908, 0.6565, 0.6727], ["O", 0.1867, 0.868, 0.6753], ["O", 0.1582, 0.3708, 0.9586], ["O", 0.9317, 0.5535, 0.723], ["O", 0.4246, 0.6067, 0.7638], ["O", 0.2012, 0.8916, 0.812], ["Be", 0.6668, 0.1485, 0.8793], ["O", 0.9107, 0.2079, 0.8253], ["Be", 0.8761, 0.485, 0.7863], ["Be", 0.8417, 0.1149, 0.7961], ["Be", 0.9324, 0.1479, 0.8547], ["O", 0.516, 0.9891, 0.8806], ["Be", 0.9419, 0.4222, 0.7425], ["Be", 0.889, 0.7567, 0.6968], ["O", 0.7143, 0.1472, 0.7881], ["O", 0.6147, 0.2582, 0.6729], ["O", 0.9083, 0.985, 0.8628], ["O", 0.7502, 0.9469, 0.812], ["Be", 0.4115, 0.5827, 0.8368], ["Be", 0.9444, 0.596, 0.945], ["O", 0.3155, 0.44, 0.9093], ["O", 0.9817, 0.8812, 0.7195], ["O", 0.9709, 0.6738, 0.8482], ["O", 0.3714, 0.1574, 0.9574], ["Be", 0.6509, 0.7171, 0.8688], ["Be", 0.98, 0.5101, 0.9032], ["Be", 0.3152, 0.4591, 0.7532], ["Be", 0.9984, 0.2051, 0.7391], ["Be", 0.2376, 0.1922, 0.753], ["O", 0.51, 0.5819, 0.8664], ["O", 0.6802, 0.6441, 0.9296], ["O", 0.5906, 0.8865, 0.7658], ["Be", 0.3607, 0.9751, 0.8801], ["Be", 0.0192, 0.8446, 0.9504], ["O", 0.1739, 0.872, 0.9611], ["O", 0.2758, 0.5644, 0.8625], ["O", 0.4958, 0.9511, 0.818], ["O", 0.3301, 0.7969, 0.7196], ["Be", 0.8117, 0.0012, 0.6829], ["Be", 0.5217, 0.1748, 0.9514], ["Be", 0.2243, 0.842, 0.71], ["O", 0.4946, 0.963, 0.6742], ["O", 0.7911, 0.8129, 0.7663], ["Be", 0.1628, 0.008, 0.8029], ["O", 0.0255, 0.5368, 0.9633], ["Be", 0.3019, 0.4318, 0.9439], ["O", 0.2303, 0.804, 0.8679], ["O", 0.9328, 0.3554, 0.9211], ["O", 0.8068, 0.1339, 0.8819], ["O", 0.3902, 0.2162, 0.7543], ["O", 0.0175, 0.9946, 0.8122], ["Be", 0.3041, 0.828, 0.7528], ["Be", 0.1598, 0.6245, 0.7924], ["O", 0.3334, 0.6545, 0.6721], ["O", 0.1952, 0.3565, 0.6714], ["Be", 0.3189, 0.9916, 0.947], ["Be", 0.1237, 0.4332, 0.8652], ["O", 0.445, 0.4739, 0.9594], ["Be", 0.8491, 0.6945, 0.8479], ["Be", 0.5248, 0.8581, 0.8867], ["Be", 0.1255, 0.9292, 0.7408], ["O", 0.9077, 0.1564, 0.9579], ["Be", 0.6777, 0.2553, 0.7766], ["Be", 0.4387, 0.7207, 0.7852], ["O", 0.523, 0.3895, 0.9093], ["O", 0.9644, 0.3136, 0.7243], ["O", 0.1062, 0.6575, 0.9167], ["O", 0.7904, 0.3743, 0.7586], ["Be", 0.0028, 0.3081, 0.9463], ["O", 0.8385, 0.1588, 0.6735], ["Be", 0.603, 0.2979, 0.7065], ["Be", 0.2773, 0.5052, 0.6869], ["O", 0.9424, 0.1238, 0.7691], ["Be", 0.8723, 0.9173, 0.8276], ["Be", 0.5932, 0.8717, 0.829], ["O", 0.9928, 0.4539, 0.8705], ["O", 0.4765, 0.0138, 0.9567], ["O", 0.3915, 0.0832, 0.8545], ["Be", 0.7951, 0.247, 0.8229], ["Be", 0.1674, 0.6375, 0.9469], ["Be", 0.1983, 0.2356, 0.6885], ["Be", 0.7607, 0.3487, 0.9262], ["O", 0.0345, 0.5359, 0.7714], ["O", 0.8421, 0.5222, 0.916], ["O", 0.7977, 0.7418, 0.8216], ["Be", 0.9679, 0.5309, 0.8409], ["O", 0.3164, 0.6819, 0.9592], ["Be", 0.6387, 0.8933, 0.7318], ["O", 0.2767, 0.9745, 0.9103], ["Be", 0.2326, 0.6745, 0.8543], ["Be", 0.0112, 0.0429, 0.7806], ["O", 0.7392, 0.7104, 0.7089], ["O", 0.3032, 0.1822, 0.8117], ["Be", 0.7803, 0.624, 0.9087], ["Be", 0.817, 0.7174, 0.7877], ["O", 0.9561, 0.4448, 0.6727], ["Be", 0.0097, 0.0232, 0.7055], ["Be", 0.821, 0.8425, 0.7323], ["Be", 0.6538, 0.3282, 0.8294], ["O", 0.6406, 0.8557, 0.8665], ["Be", 0.4215, 0.8021, 0.6922], ["O", 0.3041, 0.7449, 0.7825], ["O", 0.9779, 0.9555, 0.9609], ["Be", 0.513, 0.0598, 0.8431], ["Be", 0.9278, 0.2866, 0.8898], ["Be", 0.6223, 0.7302, 0.688], ["O", 0.4511, 0.731, 0.9077], ["O", 0.5523, 0.1538, 0.7213], ["O", 0.1356, 0.0348, 0.7658], ["Be", 0.4115, 0.095, 0.7407], ["Be", 0.298, 0.3213, 0.8027], ["O", 0.2904, 0.2419, 0.8733], ["Be", 0.0083, 0.6509, 0.7521], ["Be", 0.3806, 0.3524, 0.8972], ["Be", 0.9268, 0.3033, 0.69], ["O", 0.8573, 0.6149, 0.7717], ["Be", 0.5944, 0.3404, 0.8863], ["O", 0.4141, 0.9898, 0.7681], ["O", 0.064, 0.2779, 0.8745], ["O", 0.9063, 0.6931, 0.9613], ["O", 0.5958, 0.394, 0.853], ["O", 0.1136, 0.1718, 0.7193], ["Be", 0.3417, 0.9002, 0.7997], ["O", 0.8382, 0.4183, 0.8191], ["Be", 0.1266, 0.7769, 0.8369], ["Be", 0.5632, 0.1079, 0.6891], ["O", 0.2772, 0.1608, 0.6734], ["Be", 0.3309, 0.1731, 0.8469], ["O", 0.3073, 0.4967, 0.7196], ["O", 0.9672, 0.012, 0.6726], ["Be", 0.9056, 0.8779, 0.8916], ["O", 0.4852, 0.7191, 0.8186], ["Be", 0.4295, 0.22, 0.7874], ["Be", 0.552, 0.4992, 0.9341], ["O", 0.6946, 0.8598, 0.6675], ["O", 0.608, 0.8094, 0.9579], ["Be", 0.3857, 0.5822, 0.8904], ["O", 0.0251, 0.8546, 0.9086], ["O", 0.789, 0.7138, 0.8789], ["O", 0.6625, 0.2609, 0.9], ["O", 0.2422, 0.3229, 0.771], ["Be", 0.5636, 0.0041, 0.7835], ["Be", 0.7843, 0.9796, 0.8835], ["O", 0.0967, 0.1157, 0.9151], ["O", 0.5791, 0.2805, 0.7974], ["Be", 0.4597, 0.7536, 0.9424], ["O", 0.6551, 0.4451, 0.7184], ["O", 0.1339, 0.6195, 0.8263], ["Be", 0.6398, 0.5522, 0.7004], ["Be", 0.951, 0.0481, 0.9382], ["Be", 0.2511, 0.0221, 0.6867], ["Be", 0.4172, 0.6445, 0.7308], ["Be", 0.7056, 0.7934, 0.9351], ["Be", 0.7795, 0.496, 0.7416], ["O", 0.816, 0.9212, 0.9152], ["O", 0.7937, 0.9668, 0.7193], ["O", 0.2697, 0.0054, 0.7198], ["O", 0.6698, 0.3074, 0.9574], ["Be", 0.929, 0.5523, 0.6886], ["O", 0.6637, 0.1966, 0.8444], ["Be", 0.1512, 0.0106, 0.9116], ["O", 0.5335, 0.7665, 0.7118], ["Be", 0.5048, 0.4592, 0.846], ["Be", 0.7085, 0.8715, 0.7817], ["O", 0.5507, 0.5624, 0.6746]]}, "definitions": "The barrier for holes is the channel's valence edge less the insulator's, and that for electrons is the insulator's conduction edge less the channel's. By our own rule, the glass's valence edge passes over one filled level for every 20 anions, which in oxides usually puts it 0.2 to 0.7 eV under the highest, and with nitrogen can put it further. Its conduction edge passes over up to as many empty levels that are spread over fewer than ten atoms.", "run_times": ["r²SCAN and HSE06 on the channel's crystal (4 atoms): 11 s on 16 vCPUs (Intel Xeon).", "melt, quench and vibrations of the glass with PET-MAD, 6 runs (152 atoms): 3,662 to 5,825 s each on 4 vCPUs (AMD EPYC).", "r²SCAN relaxation of the glass in the DFT code, 6 runs (152 atoms): 61 to 230 s each on 16 vCPUs (AMD EPYC, Intel Xeon).", "levels of the glass in the DFT code, once with HSE06 and twice with dielectric-dependent PBE0, 6 runs (152 atoms): 126 to 235 s each on 16 vCPUs (AMD EPYC, Intel Xeon).", "melt and quench of the insulator on the channel with PET-MAD, 10 runs (337 atoms): 764 to 3,295 s each on 16 vCPUs (AMD EPYC, Intel Xeon).", "r²SCAN relaxation of the stack in the DFT code, 10 runs (427 atoms): 246 to 513 s each on 16 vCPUs (AMD EPYC, Intel Xeon)."]}